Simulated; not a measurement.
{"step": "CH2NCH* → CH2NC* + H*", "face": "IrSi(011)", "about": "Part of a network of reactions for the thermal atomic layer deposition of IrSi on itself. The slab was cut from the crystal at rev-vdW-DF2's lattice (a = 5.556, b = 3.295, c = 6.265 Å), and is 7.4 Å thick, with its lowest 50% of atoms held and Si outermost. In rev-vdW-DF2 it had the lowest surface energy, by only 1 to 3%, of 38 endings of 9 low-index faces that aren't polar, each in its smallest cell, at chemical potentials midway between those of the film's equilibria with its two neighbouring solids. In rev-vdW-DF2's tests of this slab with Cl, CO and an adatom, a finer k-mesh than the energies' moved an energy of adsorption by up to 0.03 eV (1.6%), and more held layers by 0.07 eV (4.1%), where the percentages are of those energies' mean size.", "method": "Plane-wave PAW DFT in our DFT code. rev-vdW-DF2 made the structures and vibrations, from starts that learned potentials proposed, and r²SCAN+rVV10, optB88-vdW and RPBE are single points on those structures. optB88-vdW is close kin to rev-vdW-DF2, so their agreement shows little, and RPBE has no dispersion, so it binds large fragments too weakly. A star marks what is adsorbed. Each fragment is alone in its cell on a clean face, where a film that grows is crowded and rough. Energies are electronic, with no zero-point energy unless they say so. The slab is Ir48Si48, with its lowest 48 atoms held, in a cell of 1.57 nm² by 22.5 Å, with a dipole correction. Its k-mesh is 2×2 shifted for structures and 2×2 shifted for energies, which are extrapolated from a Gaussian smearing of 0.2 eV. Each energy had a search for lower electronic states. rev-vdW-DF2's also tested for a magnet, and the other methods have spin only where it found one. Wavenumbers are with the slab held still, so by the reduced mass the stretch of a bond to one of its atoms is too low, by up to about half where that atom is much the lighter. Reactants and products are each at their lowest found, and apart, from runs that aren't among those timed here. Atoms count as bonded within 1.22 times the sum of their covalent radii plus 0.1 Å, and hollows of different stacking aren't told apart.", "search": "The learned potential PET-MAD began 18 scans and 40 guesses with the bonds half made, and refined the lowest, which it also tried at 24 other places. Another learned potential climbed from 32 copies of the lowest tops. DFT tried 3 of the lowest paths, and a lower one may exist. Moves between sites and conformers are taken to be faster than the step. One calculator jumped between all these structures, which is the likely cause of any warning on its trajectory's energy.", "known_errors": ["Against 15 barriers of small molecules on Ru, Rh, Ir and NiAl, derived from measurements (three are those of functionals that match molecular beams, one of them RPBE), the mean absolute error was 0.41 eV (46% of the mean size) in rev-vdW-DF2, 0.50 (55%) in r²SCAN+rVV10, 0.35 (39%) in optB88-vdW and 0.16 (18%) in RPBE. On average rev-vdW-DF2 put the 7 from the gas 0.56 eV (77%) too low, the 5 splittings on the surface 0.29 eV (31%) too low and the 3 recombinations 0.28 eV (22%) too high. In rev-vdW-DF2, 29 differences between them of over 0.2 eV (0.87 on average) were 58% off, and 86% had the right sign. So rev-vdW-DF2 missed our pass mark (0.2 eV and 25%, with differences under 50% off and 85% right in sign). RPBE met it. Trends between faces are barely tested. No measured case had a halogen, a precursor or a large ligand, or was on Mo or a silicide.", "A random 162 steps were searched again on PET-MAD alone, about three times as hard and from another seed. In rev-vdW-DF2 its top was over 0.1 eV lower (about 14% of a typical barrier) in 24, and that much higher in 11. Only 10 of the lower ones were converged saddles that lead to the products, and those were at most 0.5 eV lower.", "As a test of the program alone, VASP made r²SCAN+rVV10 single points on the same structures for 1099 steps of smaller fragments without spin. Its barriers differed from our DFT code's by a mean 0.004 eV (0.6% of their mean size), and by at most 0.03."], "outcome": "The top is a saddle that was converged on DFT's forces, with a negative curvature along its mode. DFT relaxations from its two sides gave the structures before and after it. Those could stop at 0.05 eV/Å, so either may be a shelf and no true minimum.", "top_above_the_reactants_eV": {"rev-vdW-DF2": 0.73, "r²SCAN+rVV10": 0.79, "optB88-vdW": 0.78, "RPBE": 0.77, "range": "0.06 eV, 8% of their mean size (0.06 eV without RPBE)"}, "reaction_energy_eV": {"rev-vdW-DF2": -0.06, "r²SCAN+rVV10": -0.09, "optB88-vdW": -0.01, "RPBE": 0.02, "range": "0.11 eV, of values near zero (0.08 eV without RPBE)", "signs": "too near zero to tell"}, "rates": {"about": "By transition-state theory, at kT/h over the highest in free energy of the top and the two sides, with no tunnelling, diffusion or count of equivalent paths. Where two fragments meet, a constant is per site, and is to be multiplied by both coverages. The adsorbate's atoms vibrate harmonically on a rigid slab, with imaginary modes and those under 50 cm⁻¹ raised to that, which understates the entropy of what is loosely bound.", "°C": [200, 300, 400], "forward": {"rev-vdW-DF2_zero_point_change_to_the_top_eV": -0.14, "rev-vdW-DF2_prefactor_over_the_top_at_300_°C_per_s": "4.8e+12", "log10_rate_constant_per_s": {"rev-vdW-DF2": [6.3, 7.5, 8.3], "r²SCAN+rVV10": [5.7, 7.0, 7.9], "optB88-vdW": [5.8, 7.1, 8.0], "RPBE": [5.9, 7.1, 8.0], "range": [0.6, 0.5, 0.4], "range_without_RPBE": [0.6, 0.5, 0.4]}}, "backward": {"rev-vdW-DF2_zero_point_change_to_the_top_eV": -0.03, "rev-vdW-DF2_prefactor_over_the_top_at_300_°C_per_s": "6.1e+12", "log10_rate_constant_per_s": {"rev-vdW-DF2": [4.7, 6.1, 7.1], "r²SCAN+rVV10": [3.7, 5.3, 6.5], "optB88-vdW": [4.6, 6.1, 7.1], "RPBE": [5.1, 6.5, 7.4], "range": [1.4, 1.2, 0.9], "range_without_RPBE": [1.0, 0.8, 0.6]}}}, "in_rev-vdW-DF2": {"apart": {"CH2NCH*": "C to 1 Ir; C to 1 Si", "CH2NC*": "C to 2 Ir; C to 1 Si", "H*": "H to 1 Ir"}, "along_the_path": {"before": {"eV_against_the_top_on_the_structures_mesh": -0.74, "parting_C1–H2_Å": 1.1, "bonded": "C to 1 Ir; C to 1 Si"}, "top": {"eV_against_the_top_on_the_structures_mesh": 0.0, "parting_C1–H2_Å": 1.49, "bonded": "C to 2 Ir; H to 1 Ir; C to 1 Si"}, "after": {"eV_against_the_top_on_the_structures_mesh": -0.41, "parting_C1–H2_Å": 2.38, "bonded": "C to 2 Ir; H to 1 Ir; C to 1 Si"}}, "at_the_top": {"bonds_to_the_slab_Å": {"C1–Ir(s)": [2.06, 2.1], "H2–Ir(s)": [1.68], "C4–Si(s)": [1.93]}, "own_bonds_Å": {"C1–N3": 1.26, "N3–C4": 1.46, "C4–H5": 1.1, "C4–H6": 1.1}, "bader_charge_e": -0.82, "bader_charges_e": {"C1": 0.47, "H2": 0.03, "N3": -1.12, "C4": -0.28, "H5": 0.04, "H6": 0.04}, "work_function_eV": {"clean": 4.95, "with_it": 4.88}, "d_band_centre_of_the_bonded_atoms_when_clean_eV": -2.11, "largest_move_of_a_slab_atom_Å": 0.39, "wavenumbers_cm-1": "611i 133 222 265 360 454 498 553 629 714 958 1092 1147 1387 1610 1870 2917 3005", "structure_Å": "C1 0.00 0.00 1.03; H2 -0.93 1.10 1.42; N3 -0.07 -0.77 2.02; C4 0.84 -1.91 2.09; H5 1.80 -1.61 2.55; H6 0.39 -2.70 2.70; Ir(s) 1.23 0.02 -0.63; Ir(s) -1.26 1.13 -0.22; Si(s) 1.08 -2.35 0.23"}}, "run_times": ["a search for a fragment's poses with the learned potential PET-MAD (102 atoms): 545 s on 16 vCPUs (AMD EPYC).", "a search for a step's saddles with the learned potential PET-MAD (102 atoms): 778 s on 16 vCPUs (AMD EPYC).", "rev-vdW-DF2 search for a saddle and its ends in our DFT code, with the learned potential PET-MAD choosing the steps (102 atoms): 841 s on 16 vCPUs (AMD EPYC).", "rev-vdW-DF2 relaxation of a slab in our DFT code (96 atoms): 55 s on 16 vCPUs (AMD EPYC).", "rev-vdW-DF2 single point on a slab in our DFT code, with a search for lower electronic states, 3 runs (96 to 102 atoms): 24 to 310 s each on 16 vCPUs (AMD EPYC).", "r²SCAN+rVV10 single point on a slab in our DFT code, with a search for lower electronic states, 2 runs (96 to 102 atoms): 126 to 144 s each on 16 vCPUs (AMD EPYC).", "optB88-vdW single point on a slab in our DFT code, with a search for lower electronic states, 2 runs (96 to 102 atoms): 24 to 177 s each on 16 vCPUs (AMD EPYC, Intel Xeon).", "RPBE single point on a slab in our DFT code, with a search for lower electronic states, 2 runs (96 to 102 atoms): 22 to 27 s each on 16 vCPUs (AMD EPYC).", "searches for saddles and their ends with a learned potential, and not DFT (102 atoms): 22 s on one shared H100.", "rev-vdW-DF2 force constants of an adsorbate by finite differences in our DFT code (102 atoms): 665 s on 16 vCPUs (AMD EPYC)."]}